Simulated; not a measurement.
{"formula": "Y6Ga2S", "space_group": "P2_1/c", "property": "plasma frequency and Fermi velocity", "method": {"name": "r²SCAN", "program": "The DFT code and BoltzTraP2 26.3.1", "known_error": "In our tests on 28 metals, its plasma frequencies missed the measured ones by 13% in the median and were mostly too high, most of all in the magnets Fe and FeSn, at 1.7 and 2.6 times the measured."}, "notes": ["BoltzTraP2 interpolated the bands from 1622 irreducible k-points. The sums over the Fermi surface are at 300 K, without spin–orbit coupling. The plasma frequency is Drude's, unscreened. All electrons are taken to have one mean free path λ, which isn't calculated. Correlations that make electrons heavier are left out.", "These are the figures of the magnetic order that is given, and can change much with that order.", "The remaining notes are on the crystal's structure and ground state.", "r²SCAN can give a metal moments that are too large, or that the real one lacks, and can choose the wrong order."], "caution": "The crystal's structure or ground state is in some doubt; see the notes after the results.", "structure": {"cell": {"a": 6.463, "b": 7.726, "c": 11.81, "beta": 124.21}, "sites": [["Y", "4e", 0.0932, 0.1754, 0.4367], ["Y", "4e", 0.2766, 0.6847, 0.4349], ["Y", "4e", 0.3986, 0.039, 0.2613], ["Ga", "4e", 0.1966, 0.1155, 0.756], ["S", "2a", 0, 0, 0]], "relaxed_in": "r²SCAN", "starting_structure": "a calculated one from the Alexandria database"}, "values": {"plasma_frequency_eV": 1.24, "rms_fermi_velocity_1e5_m_per_s": 2.01, "resistivity_times_mean_free_path_1e-16_ohm_m2": 71.4, "lowest_plasma_frequency_eV": 0.99, "highest_plasma_frequency_eV": 1.42, "resistivity_times_mean_free_path_along_best_axis_1e-16_ohm_m2": 58.2, "resistivity_times_mean_free_path_along_worst_axis_1e-16_ohm_m2": 101, "spin_polarisation_of_current_percent": 75}, "ground_state": {"method": "r²SCAN", "program": "dft", "energy_above_hull_meV_per_atom": 18, "magnetic_order": "ferromagnetic", "kind_of_order_is_decided_in_this_method": false}, "notes_on_the_results": {"notes": ["The plasma frequency is 1.42 eV along b, 1.28 at 14° from c and 0.99 at 14° from the normal to the bc plane, with a root mean square of 1.24.", "The resistivity times λ is 58.2 × 10⁻¹⁶ Ω m² along b, 67.1 at 11° from c and 101 at 11° from the normal to the bc plane, with a harmonic mean of 71.4.", "The mean plasma frequency is 1.16 eV for the majority spin and 0.44 eV for the minority spin, which add in squares. In these sums the two spins have 0.28 and 0.11 states per eV and atom, with root-mean-square velocities of 2.22 and 1.34 × 10⁵ m/s. With one relaxation time, the current's spin polarisation is 75%, in favour of the majority spin.", "The remaining notes are on the crystal's structure and ground state.", "The magnetic order is undecided, since the lowest states are too close to rank with confidence.", "In its magnetic order, a distortion strains the crystal by up to 0.3% and shifts atoms by up to 0.06 Å, which is averaged out in the structure that is given."]}, "run_times": {"this_property": ["r²SCAN single point with band energies, 9 runs (18 atoms, 180 k-points, spin-polarised): from 3.6 min (bands at 320 k-points) to 5.7 min (bands at 541 k-points) on 16 vCPUs (AMD EPYC), summing to 44 min.", "BoltzTraP2, band interpolation and Boltzmann transport, 4 runs (18 atoms, 17 bands): from 3 s (74 irreducible k-points) to 13 s (1,622 irreducible k-points) on 4 vCPUs (AMD EPYC), summing to 25 s.", "Together these used 12 vCPU-hours."]}}